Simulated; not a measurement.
{"formula": "BaSrIr2Si2", "space_group": "P4mm", "property": "Bader charges", "method": {"name": "r²SCAN+rVV10, with Bader's analysis of the density", "program": "our DFT code", "known_error": "In our tests on over 100 crystals, our DFT code's and VASP's mean charges of an element differed by 0.01 e in the median, and by about 0.3 e at most, in perchlorates, where our DFT code's match a calculation with all the electrons."}, "notes": ["A Bader charge is not an oxidation state: in a salt it's usually smaller, and in an alloy it also counts how the atoms share the space.", "Our own script averages the atoms' charges, and gives any maximum of the density on a bond between two like atoms of a non-metal or metalloid to those atoms.", "Electrons between the atoms, as in an electride, count as an atom's unless the density has a maximum there.", "The values leave out spin–orbit coupling."], "values": {"mean_charges_e": {"Ba": 1.05, "Sr": 1.15, "Ir": -1.54, "Si": 0.44}, "mean_basin_volumes_Å3": {"Ba": 35.0, "Sr": 28.5, "Ir": 22.6, "Si": 23.3}}, "structure": {"cell": {"a": 4.096, "c": 9.261}, "sites": [["Ba", "1a", 0, 0, 0], ["Sr", "1b", 0.5, 0.5, 0.3987], ["Ir", "2c", 0.5, 0, 0.6852], ["Si", "1a", 0, 0, 0.5532], ["Si", "1b", 0.5, 0.5, 0.817]], "relaxed_in": "r²SCAN+rVV10", "starting_structure": "a calculated one from the Open Quantum Materials Database"}, "ground_state": {"method": "r²SCAN+rVV10", "program": "our DFT code", "energy_above_hull_meV_per_atom": 0, "magnetic_order": "none"}, "run_times": {"this_property": ["Our DFT code, r²SCAN+rVV10 single point with Bader charges (6 atoms, 576 k-points): 34 s on 4 vCPUs (AMD EPYC)."]}}